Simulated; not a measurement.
{"formula": "Sr12Ca3Mg", "space_group": "P4/mmm", "property": "Bader charges", "method": {"name": "r²SCAN, with Bader's analysis of the density", "program": "our DFT code", "known_error": "In our tests on over 100 crystals, our DFT code's and VASP's mean charges of an element differed by 0.01 e in the median, and by about 0.3 e at most, in perchlorates, where our DFT code's match a calculation with all the electrons."}, "notes": ["Sites are numbered by element in the order of the structure's list, and are given only where an element's atoms differ by 0.05 e or more.", "A Bader charge is not an oxidation state: in a salt it's usually smaller, and in an alloy it also counts how the atoms share the space.", "Our own script averages the atoms' charges, and gives any maximum of the density on a bond between two like atoms of a non-metal or metalloid to those atoms.", "Electrons between the atoms, as in an electride, count as an atom's unless the density has a maximum there."], "caution": "The crystal's structure or ground state is in some doubt; see the notes after the results.", "structure": {"cell": {"a": 5.939, "c": 23.291}, "sites": [["Sr", "1a", 0, 0, 0], ["Sr", "1b", 0, 0, 0.5], ["Sr", "2g", 0, 0, 0.26], ["Sr", "4i", 0, 0.5, 0.1296], ["Sr", "4i", 0, 0.5, 0.3875], ["Ca", "1c", 0.5, 0.5, 0], ["Ca", "2h", 0.5, 0.5, 0.2582], ["Mg", "1d", 0.5, 0.5, 0.5]], "relaxed_in": "r²SCAN", "starting_structure": "a calculated one from the Alexandria database"}, "values": {"mean_charges_e": {"Sr": 0.5, "Ca": -1.34, "Mg": -2.02}, "charges_of_unlike_sites_e": {"Sr1": 0.33, "Sr2": -0.47, "Sr3": 0.67, "Sr4": 0.44, "Sr5": 0.77}, "mean_basin_volumes_Å3": {"Sr": 42.3, "Ca": 79.5, "Mg": 75.1}}, "ground_state": {"method": "r²SCAN", "program": "our DFT code", "energy_above_hull_meV_per_atom": 43, "magnetic_order": "ferromagnetic", "kind_of_order_is_decided_in_this_method": false}, "notes_on_the_results": {"notes": ["The remaining notes are on the crystal's structure and ground state.", "The magnetic order is undecided, since the lowest states are too close to rank with confidence. DFT often gives a metal weak moments that the real one lacks, so this one's may not be real."]}, "run_times": {"this_property": ["Our DFT code, r²SCAN single point with Bader charges (16 atoms, 144 k-points, spin-polarised): 15 min on 16 vCPUs (AMD EPYC)."]}}